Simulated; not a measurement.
{"formula": "Ti2Bi3Sb", "space_group": "Fmm2", "property": "Bader charges", "method": {"name": "r²SCAN, with Bader's analysis of the density", "program": "our DFT code", "known_error": "In our tests on over 100 crystals, our DFT code's and VASP's mean charges of an element differed by 0.01 e in the median, and by about 0.3 e at most, in perchlorates, where our DFT code's match a calculation with all the electrons."}, "notes": ["A Bader charge is not an oxidation state: in a salt it's usually smaller, and in an alloy it also counts how the atoms share the space.", "Our own script averages the atoms' charges, and gives any maximum of the density on a bond between two like atoms of a non-metal or metalloid to those atoms.", "Electrons between the atoms, as in an electride, count as an atom's unless the density has a maximum there.", "The values leave out spin–orbit coupling."], "caution": "The crystal's structure or ground state is in some doubt; see the notes after the results.", "structure": {"cell": {"a": 5.889, "b": 9.772, "c": 9.893}, "sites": [["Ti", "8b", 0.25, 0.25, 0], ["Bi", "4a", 0, 0, 0.0991], ["Bi", "8c", 0, 0.157, 0.7506], ["Sb", "4a", 0, 0, 0.4092]], "relaxed_in": "r²SCAN", "starting_structure": "a calculated one from the Open Quantum Materials Database"}, "values": {"mean_charges_e": {"Ti": 1.04, "Bi": -0.46, "Sb": -0.71}, "mean_basin_volumes_Å3": {"Ti": 12.9, "Bi": 29.1, "Sb": 29.3}}, "ground_state": {"method": "r²SCAN", "program": "our DFT code", "energy_above_hull_meV_per_atom": 59, "magnetic_order": "antiferromagnetic"}, "notes_on_the_results": {"notes": ["The remaining notes are on the crystal's structure and ground state.", "Only some starts reach its moments, and DFT often gives such a metal moments that the real one lacks, so this one's may not be real."]}, "run_times": {"this_property": ["Our DFT code, r²SCAN single point with Bader charges (12 atoms, 336 k-points, spin-polarised): 2.9 min on 16 vCPUs (Intel Xeon)."]}}